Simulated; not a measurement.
{"formula": "Ca2ScF7", "space_group": "P2_1/c", "property": "refractive index and optical absorption", "method": {"name": "r²SCAN by independent particles, moved to HSE06's gap, without excitons, local fields, phonons or spin–orbit coupling", "program": "dft", "known_error": "In our tests on 54 crystals with direct gaps over 1.2 eV, it missed the refractive index measured below the gap by 3% on average, while Abbe numbers were about a quarter too high, and absorption near the edge was often only half the measured."}, "notes": ["The onsets rest on HSE06's gap, which is too narrow in such halides, and leave out excitons, which lower a real edge and so take back part of that error. In our tests on five, that gap lay from 1.5 eV under the measured edge of absorption to 0.3 above it.", "Coordinates of k are in the reciprocal axes of the conventional cell.", "The remaining notes are on the crystal's structure and ground state.", "The gap of a halide in r²SCAN is typically 25 to 35% too narrow, by our tests."], "values": {"refractive_index_at_long_wavelengths": 1.52, "electronic_permittivity": 2.3, "refractive_index_at_589_nm": 1.52, "birefringence_at_long_wavelengths": 0.006, "birefringence_at_589_nm": 0.006, "abbe_number": 95, "onset_of_direct_absorption_at_1_per_μm_eV": 9.09, "onset_above_band_gap_eV": 0.04, "onset_of_direct_absorption_at_10_per_μm_eV": 9.5, "direct_absorption_at_589_nm_per_μm": 0, "efficiency_of_an_ideal_solar_cell_0.5_μm_thick_by_direct_absorption_percent": 0.0}, "structure": {"cell": {"a": 5.235, "b": 11.656, "c": 7.903, "beta": 90.52}, "sites": [["Ca", "4e", 0.2306, 0.0623, 0.324], ["Ca", "4e", 0.2319, 0.721, 0.4458], ["Sc", "4e", 0.2785, 0.1267, 0.7852], ["F", "4e", 0.0043, 0.2425, 0.307], ["F", "4e", 0.0076, 0.1042, 0.5838], ["F", "4e", 0.1891, 0.5413, 0.2953], ["F", "4e", 0.2088, 0.1429, 0.0365], ["F", "4e", 0.363, 0.5741, 0.6276], ["F", "4e", 0.4958, 0.2241, 0.2927], ["F", "4e", 0.4942, 0.1039, 0.5695]], "relaxed_in": "r²SCAN", "starting_structure": "a guess, made by putting other elements into another crystal's structure, and relaxing or resizing it with learned potentials"}, "ground_state": {"method": "r²SCAN", "program": "dft", "energy_above_hull_meV_per_atom": 7, "magnetic_order": "none"}, "notes_on_the_results": {"notes": ["Every transition is moved up by 1.85 eV, which makes the least direct gap 9.09 eV, as in HSE06. The band gap in HSE06 is 9.05 eV, and without phonons nothing is absorbed between the two.", "The transition across r²SCAN's least direct gap, at a point near k = (0.25, 0, −0.07), is weak: its Kane energy 2|p|²/m is 0.04 eV, as a mean over polarisations. Several states lie at each end, and the Kane energy is summed over those at one end. The first transition at that point whose mean Kane energy is 1 eV or more lies 1.58 eV higher.", "The polarisations' onsets lie close together: their spread, from where one reaches 1 per μm to where all do, is 0.04 eV.", "Up to 16 eV, the mean ε₂, smoothed by 0.1 eV, has a peak of 3.4 at 12.8 eV."]}, "run_times": {"this_property": ["HSE06 single point with band energies (40 atoms, 12 k-points, bands at 5 k-points): 38 s on 16 vCPUs (AMD EPYC).", "r²SCAN single point with independent-particle optics (40 atoms, 36 k-points, 18-point k-mesh for the optics, 343 bands, k·p interpolation between the k-points): 64 s on 16 vCPUs (AMD EPYC).", "r²SCAN single point with independent-particle optics (40 atoms, 36 k-points, 1 k-point for the optics, 143 empty bands): 34 s on 16 vCPUs (AMD EPYC).", "Together these used 36 vCPU-minutes."]}}